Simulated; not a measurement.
{"formula": "CsRb2Tl3Br6", "space_group": "C2/m", "property": "relaxed structure and formation energy", "method": {"name": "r²SCAN+rVV10", "program": "our DFT code"}, "notes": ["A learned potential took the relaxation's first steps, and DFT finished it. No distortion of lower symmetry was looked for, except any that an order of spins or orbitals brings, so the crystal may be unstable against one.", "The values with spin–orbit coupling rest on a further run, with no atom moved. All the others leave it out. In our tests on six compounds, our DFT code and VASP differed by 0.01 eV per atom on average in the coupling's effect on the formation energy.", "The hull is built from a list of measured and predicted phases of these elements, in the same method. Most of those were relaxed by a learned potential and then loosely by DFT, which in a few left the potential's cell as it was.", "Without spin–orbit coupling, which lowers free atoms of Tl, Pb, Bi and Po, the cohesive energy is too high.", "A label such as Tl1 counts that element's sites, in the structure's order.", "The formation energy is relative to bcc Cs, bcc Rb, hcp Tl and solid Br₂.", "Our list of phases has no other structure of this formula, so none was compared.", "Without spin–orbit coupling, the gap in r²SCAN+rVV10 of a halide of Tl or Pb is typically about 10% too narrow.", "With spin–orbit coupling a gap in r²SCAN+rVV10 is usually too narrow, so it needn't be nearer the real one than the gap without."], "values": {"formation_energy_eV_per_atom": -1.448, "energy_above_hull_meV_per_atom": 34, "cohesive_energy_eV_per_atom": 2.98, "band_gap_eV": 3.44, "gap_is_direct": false, "least_direct_gap_eV": 3.56, "density_g_per_cm3": 4.94, "volume_Å3_per_atom": 39.1, "magnetic_order": "none", "formation_energy_with_spin_orbit_eV_per_atom": -1.404, "band_gap_with_spin_orbit_eV": 3.23, "least_direct_gap_with_spin_orbit_eV": 3.33, "dimensions_of_bonding": 3, "is_polar": false, "nearest_neighbours_Å": {"Tl–Br": 3.25, "Rb–Br": 3.4, "Cs–Br": 3.51}, "neighbours": {"Cs": "6 Br (4 at 3.51 and 2 at 3.55 Å) [CsBr₆ octahedron, angles 86 to 94°]", "Rb": "6 Br (2 at 3.40 and 4 at 3.43 Å) [RbBr₆ octahedron, angles 86 to 93°]", "Tl1": "6 Br (4 at 3.28 and 2 at 3.37 Å) [TlBr₆ octahedron, angles 86 to 94°]", "Tl2": "6 Br at 3.25 to 3.40 Å [TlBr₆ octahedron, angles 87 to 96°]", "Br1": "3 Tl (2 at 3.34 and 1 at 3.37 Å) and 3 Rb (1 at 3.40 and 2 at 3.43 Å)", "Br2": "3 Tl (1 at 3.25 and 2 at 3.39 Å), 2 Rb at 3.43 Å and 1 Cs at 3.55 Å", "Br3": "3 Tl (2 at 3.28 and 1 at 3.40 Å), 1 Rb at 3.40 Å and 2 Cs at 3.51 Å"}, "lowest_mixture_of_other_formulas": [{"formula": "TlBr", "space_group": "Pm-3m", "share_of_atoms": 0.5, "formation_energy_eV_per_atom": -0.954, "structure_is_from": "the Materials Project"}, {"formula": "RbBr", "space_group": "Pm-3m", "share_of_atoms": 0.333, "formation_energy_eV_per_atom": -1.985, "structure_is_from": "the Materials Project"}, {"formula": "CsBr", "space_group": "Pm-3m", "share_of_atoms": 0.167, "formation_energy_eV_per_atom": -2.06, "structure_is_from": "the Materials Project"}], "energy_above_that_mixture_meV_per_atom": 34}, "structure": {"cell": {"a": 20.854, "b": 4.802, "c": 9.601, "beta": 102.55}, "sites": [["Cs", "2a", 0, 0, 0], ["Rb", "4i", 0.3321, 0, 0.6604], ["Tl", "2c", 0, 0, 0.5], ["Tl", "4i", 0.3343, 0, 0.1649], ["Br", "4i", 0.1654, 0, 0.5929], ["Br", "4i", 0.1745, 0, 0.0882], ["Br", "4i", 0.4989, 0, 0.7329]], "relaxed_in": "r²SCAN+rVV10", "before_relaxation": {"source": "a calculated one from the Alexandria database", "space_group": "C2/m", "cell": {"a": 21.393, "b": 4.919, "c": 9.798, "beta": 102.76}, "sites": [["Cs", "2a", 0, 0, 0], ["Rb", "4i", 0.3313, 0, 0.6634], ["Tl", "2c", 0, 0, 0.5], ["Tl", "4i", 0.3316, 0, 0.1671], ["Br", "4i", 0.1641, 0, 0.5873], ["Br", "4i", 0.1729, 0, 0.0852], ["Br", "4i", 0.4988, 0, 0.7311]]}}, "notes_on_the_results": {"notes": ["Through its 6 Br, each Tl shares edges with 6 Tl. That count leaves out Cs and Rb.", "The RbBr in the mixture lies 3 meV per atom below its usual form, which is in space group Fm-3m (COD 9009737).", "No moments survive from a start with parallel spins.", "The band gap is indirect, from the zone-boundary point k = (0.5, 0.5, −0.5) to the zone-boundary point k = (1, 0, −0.5). The least direct gap lies at the zone-boundary point k = (1, 0, −0.5). Here k is in the reciprocal axes of the conventional cell."], "on_the_method": {"known_error": "On compounds with a large volume per atom in our tests, it missed measured formation enthalpies by 0.06 eV per atom and volumes by 1.7% on average. Its competing phases and elements may have used any of our builds. Put on one zero, their energies agreed within 0.13 meV per atom in nine of ten, but about one magnetic run in fifty ended in another state."}}, "run_times": {"relaxation_and_ground_state": ["The learned potential PET-MAD, first guess at the structure, which DFT may not use (12 atoms): 9 s on 4 vCPUs (AMD EPYC).", "Our DFT code, r²SCAN+rVV10 single point, 2 runs (12 atoms): 9 s (15 k-points) and 17 s (25 k-points, spin-polarised) on 4 vCPUs (Intel Xeon).", "Our DFT code, r²SCAN+rVV10 relaxation, 2 runs (12 atoms): 7 s (96 k-points, 2 steps) and 8 s (25 k-points, 6 steps) on 16 vCPUs (Intel Xeon).", "Our DFT code, r²SCAN+rVV10 single point with band energies, 2 runs (12 atoms, 25 k-points): 8 s (bands at 39 k-points) and 12 s (bands at 75 k-points) on 16 vCPUs (Intel Xeon).", "Our DFT code, r²SCAN+rVV10 single point with band energies (12 atoms, 25 k-points, bands at 15 k-points): 16 s on 4 vCPUs (Intel Xeon).", "Our DFT code, r²SCAN+rVV10+SOC single point with band energies, 2 runs (12 atoms, 15 k-points): 9 s (bands at 12 k-points) and 9 s (with a search for the band edges over many further k-points) on 16 vCPUs (Intel Xeon).", "Together these used 18 vCPU-minutes."]}}